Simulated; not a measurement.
{"formula": "Au4ZnIn", "space_group": "P2_1/m", "property": "plasma frequency and Fermi velocity", "method": {"name": "r²SCAN", "program": "The DFT code and BoltzTraP2 26.3.1", "known_error": "In our tests on 28 metals, its plasma frequencies missed the measured ones by 13% in the median and were mostly too high, most of all in the magnets Fe and FeSn, at 1.7 and 2.6 times the measured."}, "notes": ["BoltzTraP2 interpolated the bands from 5424 irreducible k-points. The sums over the Fermi surface are at 300 K, without spin–orbit coupling. The plasma frequency is Drude's, unscreened. All electrons are taken to have one mean free path λ, which isn't calculated. Correlations that make electrons heavier are left out."], "values": {"plasma_frequency_eV": 6.73, "rms_fermi_velocity_1e5_m_per_s": 10.0, "resistivity_times_mean_free_path_1e-16_ohm_m2": 11.6, "lowest_plasma_frequency_eV": 6.49, "highest_plasma_frequency_eV": 7.19, "resistivity_times_mean_free_path_along_best_axis_1e-16_ohm_m2": 10.6, "resistivity_times_mean_free_path_along_worst_axis_1e-16_ohm_m2": 12.6}, "structure": {"cell": {"a": 5.254, "b": 5.696, "c": 7.515, "beta": 106.59}, "sites": [["Au", "2e", 0.1319, 0.25, 0.3582], ["Au", "2e", 0.2006, 0.25, 0.9971], ["Au", "4f", 0.396, 0.001, 0.7099], ["Zn", "2e", 0.7202, 0.25, 0.0153], ["In", "2e", 0.8504, 0.25, 0.6405]], "relaxed_in": "r²SCAN", "starting_structure": "a calculated one from the Alexandria database"}, "ground_state": {"method": "r²SCAN", "program": "dft", "energy_above_hull_meV_per_atom": 51, "magnetic_order": "none"}, "notes_on_the_results": {"notes": ["The plasma frequency is 7.19 eV along c, 6.50 along b and 6.49 normal to the bc plane, with a root mean square of 6.73. On their own k-mesh, these sums have 0.31 states per eV and atom at the Fermi level.", "The resistivity times λ is 10.6 × 10⁻¹⁶ Ω m² at 2° from c, 11.7 along b and 12.6 at 2° from the normal to the bc plane, with a harmonic mean of 11.6."]}, "run_times": {"this_property": ["r²SCAN single point with band energies, 17 runs (12 atoms, 200 k-points): from 19 s (bands at 105 k-points) to 57 s (bands at 775 k-points) on 16 vCPUs, summing to 11 min.", "BoltzTraP2, band interpolation and Boltzmann transport, 4 runs (12 atoms): from 8 s (5 bands, 105 irreducible k-points) to 25 s (8 bands, 1,921 irreducible k-points) on 4 vCPUs (Intel Xeon), summing to 57 s.", "BoltzTraP2, band interpolation and Boltzmann transport (12 atoms, 8 bands, 5,424 irreducible k-points): 78 s on 32 vCPUs (AMD EPYC).", "Together these used 3.8 vCPU-hours."]}}